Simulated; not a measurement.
{"formula": "(NH3)2·H2O", "space_group": "P2_1/c", "property": "orbital make-up of the electronic states", "method": {"name": "r²SCAN+rVV10, with Löwdin's projections of the states", "program": "our DFT code", "known_error": "In our tests on 61 crystals, our DFT code and VASP agreed within 0.05 eV on a centre and 1 point on a share nine times in ten, but another choice of orbitals often changes a share by 10 to 60% of itself, and typically moves a centre by 0.1 eV, or by 0.3 for an early metal's d and 0.7 for a metal's p."}, "notes": ["Our DFT code projects the states on free atoms' orbitals, made orthogonal by Löwdin's method, and our own script averages over energy, so counts and shares are approximate.", "A shell's centre is the mean energy of the middle 80% of its filled states, over all its element's atoms, and its marks are the means around their 10% and 90% points. Its count includes its share of the bonds, so a formally empty shell has one too.", "What a shell has below the lowest energy that is counted, as in the 2s bands of N, O and F, is left out, so its count can be short.", "Energies are from the valence-band top, and states are counted down to −12 eV. A shell may have gaps between its marks, so its centre is a mean and needn't be a level. Weight in a distant band can pull a mark far out, and the centre too.", "The shares of the highest filled and the lowest empty state are means over any states that are degenerate with them. Those within 0.3 eV can differ, since a flatter band nearby can outweigh that state.", "The remaining notes are on the crystal's structure and ground state.", "In a crystal of molecules, the gap in r²SCAN+rVV10 was typically 35 to 45% narrower than by G₀W₀ in our tests."], "caution": "Some of these results are doubtful; see the notes after them.", "structure": {"cell": {"a": 5.19, "b": 8.003, "c": 7.941, "beta": 90.05}, "sites": [["N", "4e", 0.2286, 0.0958, 0.3693], ["N", "4e", 0.2631, 0.6659, 0.4836], ["H", "4e", 0.0722, 0.0312, 0.3267], ["H", "4e", 0.089, 0.7041, 0.5275], ["H", "4e", 0.2347, 0.0827, 0.4972], ["H", "4e", 0.2508, 0.1992, 0.7957], ["H", "4e", 0.2623, 0.0017, 0.8406], ["H", "4e", 0.389, 0.0377, 0.3237], ["H", "4e", 0.3758, 0.6428, 0.5859], ["H", "4e", 0.343, 0.7662, 0.4249], ["O", "4e", 0.2798, 0.0851, 0.7477]], "relaxed_in": "r²SCAN+rVV10", "starting_structure": "a calculated one from the Materials Cloud three-dimensional crystals database, as copied in the data set Massive Atomic Diversity"}, "values": {"filled_shells": {"N 2p": {"electrons_per_atom": 4.3, "centre_eV": -3.69, "lower_mark_eV": -5.9, "upper_mark_eV": -0.3}, "H 1s": {"electrons_per_atom": 0.4, "centre_eV": -5.56, "lower_mark_eV": -6.6, "upper_mark_eV": -4.0}, "O 2p": {"electrons_per_atom": 5.1, "centre_eV": -2.79, "lower_mark_eV": -6.6, "upper_mark_eV": -0.5}}, "shares_within_0.3_eV_of_the_valence_band_top_percent": {"N 2p": 73, "O 2p": 21, "H 1s": 1, "the rest": 5}, "shares_within_0.3_eV_of_the_conduction_band_bottom_percent": {"H 1s": 59, "N 2p": 2, "O 2p": 1, "the rest": 39}, "shares_of_the_highest_filled_state_percent": {"N 2p": 82, "O 2p": 10, "H 1s": 1, "the rest": 7}, "shares_of_the_lowest_empty_state_percent": {"H 1s": 59, "N 2p": 1, "the rest": 40}}, "ground_state": {"method": "r²SCAN+rVV10", "program": "our DFT code", "energy_above_hull_meV_per_atom": 0, "magnetic_order": "none"}, "notes_on_the_results": {"notes": ["The rest of the states lies in shells that aren't named, such as most elements' outer s, or in no orbital, as between the atoms. At the lowest empty state it is so large that the named shells are a poor description.", "The remaining notes are on the crystal's structure and ground state.", "The crystal's relaxation moved far from the starting structure."]}, "run_times": {"this_property": ["Our DFT code, r²SCAN+rVV10 single point with density of states (44 atoms, 60 k-points, 539-point k-mesh for the density of states): 32 s on 16 vCPUs (AMD EPYC)."]}}